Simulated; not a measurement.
{"formula": "GdZnInTe3", "space_group": "Cmcm", "property": "orbital make-up of the electronic states", "method": {"name": "r²SCAN+rVV10, with Löwdin's projections of the states", "program": "our DFT code", "known_error": "In our tests on 61 crystals, our DFT code and VASP agreed within 0.05 eV on a centre and 1 point on a share nine times in ten, but another choice of orbitals often changes a share by 10 to 60% of itself, and typically moves a centre by 0.1 eV, or by 0.3 for an early metal's d and 0.7 for a metal's p."}, "notes": ["Our DFT code projects the states on free atoms' orbitals, made orthogonal by Löwdin's method, and our own script averages over energy, so counts and shares are approximate.", "A shell's centre is the mean energy of the middle 80% of its filled states, over all its element's atoms, and its marks are the means around their 10% and 90% points. Its count includes its share of the bonds, so a formally empty shell has one too.", "In our tests against measurement (in arXiv:1505.05245 and arXiv:2007.11150), r²SCAN put the d states of Zn and Cd 1.6 to 3.2 eV too high.", "r²SCAN puts Gd's filled 4f states about 3 eV too high, and its empty ones too low.", "The shares of the highest filled and the lowest empty state are means over any states that are degenerate with them. Those within 0.3 eV can differ, since a flatter band nearby can outweigh that state.", "The rest of the states lies in shells that aren't named, such as most elements' outer s, or in no orbital, as between the atoms. Most metals' empty p shells aren't projected on, so their neighbours' counts and shares take in part of that weight.", "The d shell of Gd is wide enough to take in part of the neighbours' states, so its weight in the filled states can be too high.", "These states are calculated without spin–orbit coupling, which would split Gd 4f, In 5p and Te 5p.", "The remaining notes are on the crystal's structure and ground state.", "Without spin–orbit coupling, a narrow gap in r²SCAN+rVV10 of a compound of Sb, Te, Hg or Tl can be too wide as well as too narrow.", "r²SCAN+rVV10 can choose the wrong magnetic order, or give one to a crystal that really has none."], "values": {"filled_shells": {"Gd 5d": {"electrons_per_atom": 2.0, "centre_eV": null, "lower_mark_eV": null, "upper_mark_eV": -1.2}, "Gd 4f": {"electrons_per_atom": 7.1, "centre_eV": -5.59, "lower_mark_eV": -5.6, "upper_mark_eV": -5.5}, "Zn 3d": {"electrons_per_atom": 10.0, "centre_eV": -7.43, "lower_mark_eV": -7.5, "upper_mark_eV": -7.4}, "In 5s": {"electrons_per_atom": 1.9, "centre_eV": -3.49, "lower_mark_eV": -5.5, "upper_mark_eV": -0.7}, "In 5p": {"electrons_per_atom": 1.1, "centre_eV": null, "lower_mark_eV": null, "upper_mark_eV": -1.6}, "Te 5s": {"electrons_per_atom": 1.8, "centre_eV": -11.11, "lower_mark_eV": -11.7, "upper_mark_eV": -8.4}, "Te 5p": {"electrons_per_atom": 4.6, "centre_eV": -2.51, "lower_mark_eV": -4.8, "upper_mark_eV": -1.1}}, "shares_within_0.3_eV_of_the_valence_band_top_percent": {"Te 5p": 59, "In 5s": 27, "Gd 5d": 5, "Gd 4f": 3, "Te 5s": 2, "In 5p": 1, "the rest": 4}, "shares_within_0.3_eV_of_the_conduction_band_bottom_percent": {"Gd 4f": 78, "Gd 5d": 10, "In 5p": 4, "Te 5p": 3, "the rest": 4}, "shares_of_the_highest_filled_state_percent": {"Te 5p": 64, "In 5s": 24, "Gd 4f": 4, "Te 5s": 2, "Gd 5d": 1, "the rest": 3}, "shares_of_the_lowest_empty_state_percent": {"In 5p": 37, "Gd 5d": 31, "Te 5p": 13, "In 5s": 1, "the rest": 19}}, "structure": {"cell": {"a": 4.328, "b": 15.018, "c": 11.516}, "sites": [["Gd", "4a", 0, 0, 0], ["Zn", "4c", 0, 0.4657, 0.25], ["In", "4c", 0, 0.7566, 0.25], ["Te", "4c", 0, 0.0763, 0.25], ["Te", "8f", 0, 0.3612, 0.0649]], "relaxed_in": "r²SCAN+rVV10", "starting_structure": "a calculated one from the Open Quantum Materials Database"}, "ground_state": {"method": "r²SCAN+rVV10", "program": "our DFT code", "energy_above_hull_meV_per_atom": 38, "magnetic_order": "antiferromagnetic"}, "notes_on_the_results": {"notes": ["Part of Gd 5d lies far down, among the s bands, which pull its lower mark down to −9.8 eV, and can pull its centre too, which comes out at −3.22 eV, so neither is given as a value.", "Part of In 5p lies far down, among the s bands, which pull its lower mark down to −11.2 eV, and can pull its centre too, which comes out at −4.42 eV, so neither is given as a value.", "Energies are from the valence-band top, and states are counted down to −12 eV, or −17 for Gd 5d, Zn 3d, In 5s, In 5p, Te 5s and Te 5p. A shell may have gaps between its marks, so its centre is a mean and needn't be a level. Weight in a distant band can pull a mark far out, and the centre too."]}, "run_times": {"this_property": ["Our DFT code, r²SCAN+rVV10 single point with density of states (24 atoms, 36 k-points, 280-point k-mesh for the density of states, spin-polarised): 5.4 min on 16 vCPUs (Intel Xeon)."]}}